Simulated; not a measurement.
{"formula": "Sr5Sn2Te2", "space_group": "Cmce", "property": "Mössbauer parameters", "of": {"nucleus": "119Sn"}, "method": {"name": "r²SCAN+rVV10", "program": "dft", "known_error": "In our tests its isomer shifts missed 27 measured ones by 0.12 mm/s on average, and its splittings were typically a quarter off, and too large for tin(II)."}, "notes": ["The parameters are for atoms at rest. Velocities are for the γ ray of 23.87 keV. The splitting has the sign of eQVzz, for the excited level's tabulated quadrupole moment Q of −132 mb (Stone, IAEA, INDC(NDS)-0833, 2021).", "The isomer shift is against CaSnO₃ or SnO₂, from the density at the nucleus by a straight line that is fitted to the measured shifts of 27 sites. How well it ranks similar crystals hasn't been tested.", "Spin–orbit coupling is left out, which can move the gradients at and beside Sn and Te. In our tests it moved some heavy elements' by next to nothing, and Bi's in Bi₂Se₃ by over half.", "The remaining notes are on the crystal's structure and ground state.", "Without spin–orbit coupling, a narrow gap in r²SCAN+rVV10 of a compound of Sb, Te, Hg or Tl can be too wide as well as too narrow."], "structure": {"cell": {"a": 16.917, "b": 8.662, "c": 8.679}, "sites": [["Sr", "4a", 0, 0, 0], ["Sr", "16g", 0.1355, 0.1706, 0.3324], ["Sn", "8f", 0, 0.1219, 0.6219], ["Te", "8d", 0.2048, 0, 0]], "relaxed_in": "r²SCAN+rVV10", "starting_structure": "a guess, made by putting other elements into another crystal's structure, and relaxing or resizing it with learned potentials"}, "values": {"sites": {"Sn": {"isomer_shift_mm_per_s": 1.84, "quadrupole_splitting_mm_per_s": -1.89, "Vzz_1e21_V_per_m2": 22.8, "asymmetry": 0.13, "Vzz_axis": "towards a neighbouring Sn"}}}, "ground_state": {"method": "r²SCAN+rVV10", "program": "dft", "energy_above_hull_meV_per_atom": 0, "magnetic_order": "none"}, "notes_on_the_results": {"notes": ["By Löwdin's projections, Sn's valence shell holds 1.30 s and 3.24 p electrons, of which the p orbital along the axis of Vzz holds 0.84 electrons, and the two across it 1.20 each on average. These counts move charge from anions to cations, so they compare only between sites with like neighbours, and to about 0.03 electron. In our tests such counts followed large changes of a gradient, but not always those of about 10%. In a few test crystals an s electron was worth about +3.6 mm/s of shift, and a p electron −0.4."]}, "run_times": {"this_property": ["r²SCAN+rVV10 single point with electric field gradients (18 atoms, 72 k-points): 17 s on 16 vCPUs (AMD EPYC).", "r²SCAN+rVV10 single point (18 atoms, 72 k-points): 18 s on 16 vCPUs (AMD EPYC).", "Together these used 9.3 vCPU-minutes."]}}